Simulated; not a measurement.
{"formula": "FeSnF6", "space_group": "P-1", "property": "band gap and magnetic moments under pressure", "method": {"name": "r²SCAN+U (U = 2.5 eV on Fe), from cells of slightly less and more volume with the shape and atoms relaxed, at 0 K", "program": "dft", "known_error": "In our tests of r²SCAN on nine mostly stiff crystals without moments, the gap's dE/d ln V was on average 1.0 eV from the measured one and its dE/dP 7 meV per GPa, though a soft crystal's error per GPa can be many times that, and those tests say nothing of a magnet's slopes."}, "notes": ["The slopes leave out spin–orbit coupling, which can change them.", "The remaining notes are on the crystal's structure and ground state.", "In our tests on five chlorides and bromides, the gap in r²SCAN with a U was up to 1.5 eV too narrow. We have tested no fluoride, whose gap may be several eV too narrow.", "r²SCAN+U can choose the wrong magnetic order, or give one to a crystal that really has none.", "With a U, an order of the d orbitals can distort a crystal far more than it really does."], "caution": "Some of these results are doubtful; see the notes after them.", "values": {"gap_slope_with_pressure_meV_per_GPa": -17.6, "gap_slope_with_log_volume_eV": 0.33, "least_direct_gap_slope_with_log_volume_eV": 0.33, "log_moment_slope_with_log_volume": -0.01, "hydrostatic_bulk_modulus_GPa": 18.7}, "structure": {"cell": {"a": 5.111, "b": 5.171, "c": 5.579, "alpha": 63.43, "beta": 63.11, "gamma": 60.94}, "sites": [["Fe", "1a", 0, 0, 0], ["Sn", "1h", 0.5, 0.5, 0.5], ["F", "2i", 0.1246, 0.3868, 0.7454], ["F", "2i", 0.2512, 0.8671, 0.2605], ["F", "2i", 0.3928, 0.7468, 0.7382]], "relaxed_in": "r²SCAN+U (U = 2.5 eV on Fe)", "starting_structure": "a calculated one from the Materials Project"}, "ground_state": {"method": "r²SCAN+U", "program": "dft", "energy_above_hull_meV_per_atom": 0, "band_gap_eV": 1.88, "band_gap_with_spin_orbit_eV": 1.88, "magnetic_order": "antiferromagnetic"}, "notes_on_the_results": {"notes": ["With 2% less and more volume (steps of 0.02 in ln V), and the shape and atoms relaxed, in the same magnetic order, the pressure changes by +0.43 and −0.32 GPa, which is a bulk modulus of 18.7 GPa. Each 1% of volume changes a by 0.54%, b by 0.60% and c by 0.08%, and the angles too.", "The r²SCAN+U gap changes by −6 meV when squeezed and by +7 meV when stretched, so dE/d ln V is 0.33 eV and dE/dP is −17.6 meV per GPa.", "The gap stays direct, so the least direct gap has nearly the same slope.", "The integral of the spin density's size, which is 0.50 μB per atom, changes by +0.02% when squeezed and by −0.03% when stretched, so d ln m/d ln V is −0.01.", "A slope of under 1 eV in the volume is within the method's error, so even its sign is unsure.", "The remaining notes are on the crystal's structure and ground state.", "The crystal's relaxation began in space group R-3 with 8 atoms in the primitive cell, and didn't keep that symmetry."]}, "run_times": {"this_property": ["r²SCAN+U relaxation in a fixed cell, 9 runs (16 atoms, 168 k-points, spin-polarised): from 25 s (2 steps) to 72 s (6 steps) on 16 vCPUs (AMD EPYC), summing to 7.2 min.", "r²SCAN+U single point with band energies, 3 runs (16 atoms, 168 k-points, bands at 64 k-points, spin-polarised): 22 to 26 s each on 16 vCPUs (AMD EPYC), summing to 73 s.", "Together these used 2.2 vCPU-hours."]}}